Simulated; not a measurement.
{"material": "amorphous W₇₉B₂₁", "nominal_atomic_percent": {"B": 21.0, "W": 79.0}, "how_its_cells_were_made": "The learned potential PET-MAD-S 1.6 cooled 6 melts of about 100 atoms (starting temperature 4500 K) at 120 K/ps, with its pressure corrected to DFT's, to 45% of their starting temperature, and then to 300 K in a few ps. VASP, in r²SCAN at one k-point, without spin, then relaxed each glass's atoms and volume at 0 K. So fast a quench leaves more disorder than a real glass has, and the composition may really crystallise or unmix.", "cell": "Number 2 of 6. One cell's values scatter about the glass's.", "atoms_in_the_cell": {"B": 20, "W": 77}, "structure": {"method": "A learned potential's quench, relaxed in r²SCAN by VASP.", "cubic_cell_side_angstrom": 11.14, "positions_angstrom": {"B": [[9.62, 3.68, 6.73], [0.44, 0.46, 8.04], [9.18, 7.27, 2.46], [8.71, 8.47, 6.37], [9.1, 3.05, 2.2], [0.96, 1.28, 4.29], [8.16, 3.99, 5.55], [4.26, 11.07, 1.59], [10.92, 8.73, 9.65], [6.48, 3.17, 5.73], [4.94, 1.33, 9.24], [6.57, 1.71, 4.78], [8.15, 3.31, 9.78], [0.34, 9.22, 5.25], [7.79, 10.14, 3.77], [2.2, 3.22, 7.08], [10.0, 0.36, 7.07], [7.35, 6.22, 7.98], [2.64, 4.39, 5.63], [4.04, 0.25, 5.88]], "W": [[2.55, 5.41, 7.7], [9.15, 9.5, 2.27], [0.11, 5.64, 0.05], [1.85, 9.94, 9.11], [1.66, 3.33, 0.64], [10.57, 7.47, 4.44], [6.25, 8.1, 6.91], [6.36, 5.51, 5.59], [7.2, 2.93, 0.83], [5.21, 5.99, 0.17], [5.7, 1.38, 7.02], [8.39, 1.67, 6.11], [1.61, 7.81, 6.59], [9.89, 2.98, 4.33], [9.55, 7.61, 0.04], [6.13, 10.0, 2.36], [10.93, 10.02, 0.41], [0.33, 5.01, 6.18], [7.44, 3.86, 7.68], [3.77, 7.89, 2.06], [0.56, 7.67, 2.13], [4.17, 4.0, 3.88], [3.74, 10.66, 3.81], [5.19, 10.27, 8.88], [9.02, 0.91, 0.47], [2.59, 5.58, 1.72], [5.19, 8.2, 4.31], [9.79, 2.16, 8.6], [5.31, 1.53, 2.97], [7.67, 9.83, 10.85], [0.52, 6.81, 8.74], [4.49, 3.71, 6.82], [5.6, 5.88, 2.88], [5.76, 3.37, 9.82], [2.3, 8.59, 4.21], [0.75, 1.23, 10.39], [6.96, 7.7, 1.41], [1.67, 7.94, 10.98], [2.62, 1.5, 2.36], [2.18, 10.16, 1.36], [1.91, 6.02, 4.14], [9.43, 10.29, 5.15], [11.01, 1.64, 2.11], [8.7, 5.5, 3.94], [2.77, 5.56, 10.31], [3.06, 2.01, 5.2], [3.94, 6.57, 5.85], [0.41, 10.41, 3.35], [6.47, 7.89, 9.59], [1.53, 10.86, 5.99], [3.6, 7.79, 8.81], [5.24, 5.69, 8.4], [9.65, 5.02, 8.77], [9.8, 10.72, 9.32], [4.54, 3.58, 1.14], [7.58, 5.49, 10.21], [2.96, 1.03, 7.85], [5.92, 0.66, 0.23], [8.88, 7.86, 8.62], [7.81, 8.04, 4.35], [9.95, 3.38, 0.05], [6.98, 3.56, 3.47], [7.83, 10.24, 7.56], [8.33, 5.3, 1.46], [4.52, 9.25, 11.11], [3.27, 3.2, 9.31], [1.38, 3.49, 3.83], [8.13, 1.03, 3.17], [3.36, 0.88, 10.8], [10.75, 9.31, 7.37], [0.81, 3.74, 8.96], [0.33, 2.18, 6.39], [10.87, 4.82, 2.48], [9.03, 6.18, 6.43], [7.33, 1.22, 9.13], [6.28, 10.72, 5.18], [3.87, 9.41, 6.66]]}}, "density": {"method": "The volume that VASP's r²SCAN gave after the learned potential's quench.", "known_error": "Against 31 measured amorphous metals it was 3% high on average, and its root-mean-square error in a change was 9%.", "g_per_cm3": 17.3}, "resistivity": {"method": "Calculated by the Kubo–Greenwood formula, in r²SCAN without spin, by our plane-wave PAW DFT code, at 500 eV on a shifted 3×3×3 mesh. The formula's delta function is broadened to a half-width of 0.1 eV at 1/e of its height. The conductivity is averaged over the axes. The structure is VASP's relaxed one, with no thermal motion, so the temperature enters only by the Fermi function. Spin–orbit coupling, localisation beyond the cell, and a real sample's impurities, voids and surfaces are left out.", "known_error": "It narrowly missed our bar on 93 measured amorphous metals with under 40% of Mn, Fe and Co. It was about 10% low on average, and the root-mean-square error of the logarithm was 26% (32% among films), against 53% for one constant. By a split made afterwards, the 71 that are based on transition metals give 21% against 28%, with 83% of clearly different pairs in the right order, where our bar is 85%. All ten that measure over 300 µΩ cm came out at 0.4 to 0.7 of that. Only one of the 93 held nitrogen, and none was a boride or phosphide of an early transition metal.", "at_300_k_microohm_cm": 164.0, "at_other_broadenings_microohm_cm": {"0.05 eV": 165.0, "0.2 eV": 157.0, "0.4 eV": 145.0}, "notes_on_the_results": {"cautions": ["Among the checked alloys that were calculated at 100 to 200 µΩ cm, one constant did as well as this method (22%), so a small difference from another such alloy may not be real."]}}, "density_of_states": {"method": "Our sums over the same levels, in r²SCAN without spin, by our plane-wave PAW DFT code, each broadened by exp(−x²/s²) with s = 0.15 eV, and counting both spins.", "known_error": "It wasn't checked against measurements. A measured Sommerfeld coefficient is larger than the bare one, by the electrons' coupling to vibrations and spins.", "at_the_fermi_level_per_ev_and_atom": 0.49}, "run_times": ["r²SCAN ground state and Kubo–Greenwood sums in our DFT code (97 atoms): 202 s on 16 vCPUs (AMD EPYC)."]}